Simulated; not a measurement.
{"step": "Al(C2H5)Cl2* → Al(C2H5)Cl* + Cl*", "face": "NiAl(110)", "about": "Part of a network of reactions for the thermal atomic layer deposition of NiAl on itself. The slab was cut from the crystal at rev-vdW-DF2's lattice (a = 2.881 Å), and is 6.2 Å thick, with its lowest 50% of atoms held and Al and Ni outermost. In rev-vdW-DF2 it had the lowest surface energy of 8 endings of 5 low-index faces that aren't polar, each in its smallest cell, at chemical potentials midway between those of the film's equilibria with its two neighbouring solids. In rev-vdW-DF2's tests of this slab with Cl, CO and an adatom, a finer k-mesh than the energies' moved an energy of adsorption by up to 0.02 eV (1.2%), a wider cell (where the site was the same) by 0.01 eV (1.1%), and more held layers by 0.04 eV (2.9%), where the percentages are of those energies' mean size.", "method": "Plane-wave PAW DFT in our DFT code. rev-vdW-DF2 made the structures and vibrations, from starts that learned potentials proposed, and r²SCAN+rVV10, optB88-vdW and RPBE are single points on those structures. optB88-vdW is close kin to rev-vdW-DF2, so their agreement shows little, and RPBE has no dispersion, so it binds large fragments too weakly. A star marks what is adsorbed. Each fragment is alone in its cell on a clean face, where a film that grows is crowded and rough. Energies are electronic, with no zero-point energy unless they say so. The slab is Al32Ni32, with its lowest 32 atoms held, in a cell of 0.94 nm² by 25 Å, with a dipole correction. Its k-mesh is 2×2 shifted for structures and 3×3 for energies, which are extrapolated from a Gaussian smearing of 0.2 eV. Each energy had a search for lower electronic states. rev-vdW-DF2's also tested for a magnet, and the other methods have spin only where it found one. Wavenumbers are with the slab held still, so by the reduced mass the stretch of a bond to one of its atoms is too low, by up to about half where that atom is much the lighter. Reactants and products are each at their lowest found, and apart, from runs that aren't among those timed here. Free molecules and solids were relaxed in rev-vdW-DF2 too, in cells and meshes of their own, and each method has one cutoff for them and the slab. Atoms count as bonded within 1.22 times the sum of their covalent radii plus 0.1 Å, and hollows of different stacking aren't told apart.", "search": "The learned potential PET-MAD began 18 scans and 40 guesses with the bonds half made, and refined the lowest, which it also tried at 24 other places. Another learned potential climbed from 32 copies of the lowest tops. DFT tried 5 of the lowest paths, and a lower one may exist. Moves between sites and conformers are taken to be faster than the step. One calculator jumped between all these structures, which is the likely cause of any warning on its trajectory's energy.", "known_errors": ["Against 15 barriers of small molecules on Ru, Rh, Ir and NiAl, derived from measurements (three are those of functionals that match molecular beams, one of them RPBE), the mean absolute error was 0.41 eV (46% of the mean size) in rev-vdW-DF2, 0.50 (55%) in r²SCAN+rVV10, 0.35 (39%) in optB88-vdW and 0.16 (18%) in RPBE. On average rev-vdW-DF2 put the 7 from the gas 0.56 eV (77%) too low, the 5 splittings on the surface 0.29 eV (31%) too low and the 3 recombinations 0.28 eV (22%) too high. In rev-vdW-DF2, 29 differences between them of over 0.2 eV (0.87 on average) were 58% off, and 86% had the right sign. So rev-vdW-DF2 missed our pass mark (0.2 eV and 25%, with differences under 50% off and 85% right in sign). RPBE met it. Trends between faces are barely tested. No measured case had a halogen, a precursor or a large ligand, or was on Mo or a silicide.", "In all 26 whole reactions that were checked against tabulated enthalpies (of metal halides, carbonyls and RuO₄), all four methods put the way from the gaseous precursor to the film too far uphill, by a mean 1.6 to 1.9 eV a molecule (47% to 57% of the mean size). Their spread doesn't show this error, and how it's shared among the steps is unknown.", "A random 162 steps were searched again on PET-MAD alone, about three times as hard and from another seed. In rev-vdW-DF2 its top was over 0.1 eV lower (about 14% of a typical barrier) in 24, and that much higher in 11. Only 10 of the lower ones were converged saddles that lead to the products, and those were at most 0.5 eV lower.", "As a test of the program alone, VASP made r²SCAN+rVV10 single points on the same structures for 1099 steps of smaller fragments without spin. Its barriers differed from our DFT code's by a mean 0.004 eV (0.6% of their mean size), and by at most 0.03."], "outcome": "The top is a saddle that was converged on DFT's forces, with a negative curvature along its mode. DFT relaxations from its two sides gave the structures before and after it. Those could stop at 0.05 eV/Å, so either may be a shelf and no true minimum.", "top_above_the_reactants_eV": {"rev-vdW-DF2": 0.37, "r²SCAN+rVV10": 0.31, "optB88-vdW": 0.43, "RPBE": 0.42, "range": "0.12 eV, 31% of their mean size (0.12 eV without RPBE)"}, "top_above_the_free_molecule_eV": {"rev-vdW-DF2": -1.27, "r²SCAN+rVV10": -1.47, "optB88-vdW": -1.26, "RPBE": -0.17, "range": "1.30 eV, 125% of their mean size (0.21 eV without RPBE)", "signs": "agree"}, "reaction_energy_eV": {"rev-vdW-DF2": 0.3, "r²SCAN+rVV10": 0.18, "optB88-vdW": 0.38, "RPBE": 0.38, "range": "0.20 eV, 65% of their mean size (0.20 eV without RPBE)", "signs": "agree"}, "rates": {"about": "By transition-state theory, at kT/h over the highest in free energy of the top and the two sides, with no tunnelling, diffusion or count of equivalent paths. Where two fragments meet, a constant is per site, and is to be multiplied by both coverages. The adsorbate's atoms vibrate harmonically on a rigid slab, with imaginary modes and those under 50 cm⁻¹ raised to that, which understates the entropy of what is loosely bound.", "°C": [200, 300, 400], "forward": {"rev-vdW-DF2_zero_point_change_to_the_top_eV": -0.01, "rev-vdW-DF2_prefactor_over_the_top_at_300_°C_per_s": "4.9e+12", "log10_rate_constant_per_s": {"rev-vdW-DF2": [8.8, 9.5, 10.0], "r²SCAN+rVV10": [9.5, 10.1, 10.5], "optB88-vdW": [8.2, 9.0, 9.5], "RPBE": [8.3, 9.1, 9.6], "range": [1.3, 1.1, 1.0], "range_without_RPBE": [1.3, 1.1, 1.0]}}, "backward": {"rev-vdW-DF2_zero_point_change_to_the_top_eV": 0.0, "rev-vdW-DF2_prefactor_over_the_top_at_300_°C_per_s": "3.4e+12", "log10_rate_constant_per_s": {"rev-vdW-DF2": [11.7, 11.9, 12.0], "r²SCAN+rVV10": [11.1, 11.4, 11.6], "optB88-vdW": [12.0, 12.1, 12.2], "RPBE": [12.1, 12.2, 12.2], "range": [1.0, 0.8, 0.6], "range_without_RPBE": [0.9, 0.7, 0.6]}}, "from_the_gas": {"about": "Of an ideal gas that is trapped at every collision, and then either leaves or takes this step, on 15 sites a nm².", "collisions_per_site_and_s_at_10_Pa": [7200.0, 6500.0, 6000.0], "log10_chance_per_collision": {"rev-vdW-DF2": [0.0, 0.0, 0.0], "r²SCAN+rVV10": [0.0, 0.0, 0.0], "optB88-vdW": [0.0, 0.0, 0.0], "RPBE": [-3.5, -3.6, -3.7], "range": [3.5, 3.6, 3.7], "range_without_RPBE": [0.0, 0.0, 0.0]}}}, "in_rev-vdW-DF2": {"apart": {"Al(C2H5)Cl2*": "Al to 2 Al and 1 Ni; Cl to 1 Al (×2)", "Al(C2H5)Cl*": "Al to 2 Al and 2 Ni; Cl to 1 Al", "Cl*": "Cl to 1 Al and 2 Ni"}, "along_the_path": {"before": {"eV_against_the_top_on_the_structures_mesh": -0.14, "parting_Al1–Cl10_Å": 2.28, "bonded": "Al to 2 Al and 2 Ni; Cl to 1 Al; Cl to 1 Ni"}, "top": {"eV_against_the_top_on_the_structures_mesh": 0.0, "parting_Al1–Cl10_Å": 3.54, "bonded": "Al to 2 Al and 2 Ni; Cl to 1 Al; Cl to 1 Al and 1 Ni"}, "after": {"eV_against_the_top_on_the_structures_mesh": -0.09, "parting_Al1–Cl10_Å": 5.35, "bonded": "Al to 2 Al and 2 Ni; Cl to 1 Al; Cl to 1 Al and 1 Ni"}}, "at_the_top": {"bonds_to_the_slab_Å": {"Al1–Ni(s)": [2.37, 2.62], "Al1–Al(s)": [2.87, 2.91], "Cl9–Al(s)": [2.56], "Cl10–Al(s)": [2.3], "Cl10–Ni(s)": [2.53]}, "own_bonds_Å": {"Al1–C2": 1.97, "C2–C5": 1.53, "Al1–Cl9": 2.26}, "bader_charge_e": -0.37, "bader_charges_e": {"Al1": 1.87, "C2": -0.67, "C5": 0.04, "Cl9": -0.84, "Cl10": -0.72}, "work_function_eV": {"clean": 4.89, "with_it": 4.82}, "d_band_centre_of_the_bonded_atoms_when_clean_eV": -1.53, "largest_move_of_a_slab_atom_Å": 0.19, "wavenumbers_cm-1": "17 52 55 59 64 82 102 114 133 168 216 224 303 375 580 585 898 933 987 1163 1209 1365 1383 1445 1453 2903 2932 2937 2989 3004", "structure_Å": "Al1 0.00 0.00 1.94; C2 -1.02 0.72 3.47; H3 -1.56 1.61 3.10; H4 -1.81 -0.02 3.70; C5 -0.20 1.05 4.72; H6 -0.84 1.45 5.52; H7 0.57 1.80 4.51; H8 0.31 0.16 5.12; Cl9 1.90 -0.98 2.67; Cl10 1.38 3.26 1.91; Al(s) -1.52 1.44 -0.08; Al(s) 1.97 -1.00 0.12; Ni(s) 0.95 1.25 -0.16; Ni(s) -0.61 -0.92 -0.15; Al(s) 0.15 3.79 0.03; Ni(s) 2.78 3.80 -0.13"}}, "notes": ["No barrier was sought between the gas and its adsorbed state."], "doubts": ["Some of these results are doubtful; see the notes after them."], "notes_on_the_results": {"doubts": ["On a rigid slab the saddle has no imaginary mode, so its lowest one is left out of the rates."]}, "run_times": ["a search for a fragment's poses with the learned potential PET-MAD (74 atoms): 479 s on 16 vCPUs (Intel Xeon).", "a search for a step's saddles with the learned potential PET-MAD (74 atoms): 629 s on 16 vCPUs (AMD EPYC).", "rev-vdW-DF2 search for a saddle and its ends in our DFT code, with the learned potential PET-MAD choosing the steps, 2 runs (74 atoms): 287 to 890 s each on 16 vCPUs (AMD EPYC, Intel Xeon).", "rev-vdW-DF2 relaxation of a slab in our DFT code (64 atoms): 23 s on 16 vCPUs (AMD EPYC).", "rev-vdW-DF2 single point on a slab in our DFT code, with a search for lower electronic states, 3 runs (64 to 74 atoms): 12 to 166 s each on 16 vCPUs (AMD EPYC).", "r²SCAN+rVV10 single point on a slab in our DFT code, with a search for lower electronic states, 2 runs (64 to 74 atoms): 68 to 169 s each on 16 vCPUs (AMD EPYC, Intel Xeon).", "optB88-vdW single point on a slab in our DFT code, with a search for lower electronic states, 2 runs (64 to 74 atoms): 25 to 63 s each on 16 vCPUs (AMD EPYC, Intel Xeon).", "RPBE single point on a slab in our DFT code, with a search for lower electronic states, 2 runs (64 to 74 atoms): 17 to 34 s each on 16 vCPUs (AMD EPYC).", "searches for saddles and their ends with a learned potential, and not DFT (74 atoms): 31 s on one shared H100.", "rev-vdW-DF2 force constants of an adsorbate by finite differences in our DFT code, 2 runs (74 atoms): 251 to 847 s each on 16 vCPUs (AMD EPYC, Intel Xeon)."]}